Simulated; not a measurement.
{"formula": "Na3IrBr6", "space_group": "P2_1/c", "property": "Bader charges", "method": {"name": "r²SCAN+rVV10, with Bader's analysis of the density", "program": "our DFT code", "known_error": "In our tests on over 100 crystals, our DFT code's and VASP's mean charges of an element differed by 0.01 e in the median, and by about 0.3 e at most, in perchlorates, where our DFT code's match a calculation with all the electrons."}, "notes": ["A Bader charge is not an oxidation state: in a salt it's usually smaller, and in an alloy it also counts how the atoms share the space.", "Our own script averages the atoms' charges, and gives any maximum of the density on a bond between two like atoms of a non-metal or metalloid to those atoms.", "The values leave out spin–orbit coupling.", "The remaining notes are on the crystal's structure and ground state.", "In our tests on compounds of Rh, Ir, Pd, Pt or Au with oxygen or a halogen, the gap in r²SCAN+rVV10 was typically 30 to 50% narrower than HSE06's, which may itself be too wide."], "values": {"mean_charges_e": {"Na": 0.88, "Ir": 0.73, "Br": -0.56}, "mean_basin_volumes_Å3": {"Na": 9.7, "Ir": 16.5, "Br": 35.1}}, "structure": {"cell": {"a": 6.863, "b": 7.374, "c": 12.195, "beta": 123.77}, "sites": [["Na", "2a", 0, 0, 0], ["Na", "4e", 0.2099, 0.0986, 0.7478], ["Ir", "2d", 0.5, 0, 0.5], ["Br", "4e", 0.1364, 0.1701, 0.4355], ["Br", "4e", 0.277, 0.7078, 0.4334], ["Br", "4e", 0.4086, 0.0414, 0.2719]], "relaxed_in": "r²SCAN+rVV10", "starting_structure": "a calculated one from the Alexandria database"}, "ground_state": {"method": "r²SCAN+rVV10", "program": "our DFT code", "energy_above_hull_meV_per_atom": 58, "magnetic_order": "none"}, "run_times": {"this_property": ["Our DFT code, r²SCAN+rVV10 single point with Bader charges (20 atoms, 72 k-points): 13 s on 16 vCPUs (Intel Xeon)."]}}